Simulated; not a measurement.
{"formula": "C14H17N3O3", "space_group": "P-1", "property": "spin–orbit splittings at the band edges", "method": {"name": "r²SCAN with spin–orbit coupling", "program": "dft", "known_error": "In our tests on 11 semiconductors with no atom heavier than tellurium, r²SCAN's split-off energies were typically 5% under the measured ones (in Carrier and Wei, arXiv:cond-mat/0403409), while its gaps are usually too narrow, and its spin splittings have had only one test against measurement (Sakano et al., arXiv:1205.3005)."}, "notes": ["The bands, and so the gap, were made self-consistent with spin–orbit coupling, with no atom moved.", "The crystal has an inversion, which with time reversal keeps every level twofold, so no band's spins are split.", "Coordinates of k are in the reciprocal axes of the conventional cell."], "caution": "The crystal's structure or ground state is in some doubt; see the notes after the results.", "values": {"r²SCAN_gap_without_the_coupling_eV": 1.57, "r²SCAN_gap_with_the_coupling_eV": 1.57, "valence_top_at": "zone-boundary point k = (0.5, 0.5, 0.5)", "conduction_bottom_at": "zone-boundary point k = (0, 0.5, 0.5)", "valence_spin_splitting_meV": 0, "valence_spin_splitting_coefficient_α_eV_Å": 0, "conduction_spin_splitting_meV": 0, "conduction_spin_splitting_coefficient_α_eV_Å": 0}, "structure": {"cell": {"a": 6.99, "b": 9.62, "c": 10.08, "alpha": 68.04, "beta": 78.22, "gamma": 79.71}, "sites": [["C", "2i", -0.0196, 0.3006, 0.4382], ["C", "2i", 0.0605, 0.0247, 0.663], ["C", "2i", 0.1329, 0.9067, 0.3469], ["C", "2i", 0.1032, 0.8837, 0.7829], ["C", "2i", 0.1683, 0.7714, 0.4575], ["C", "2i", 0.1583, 0.282, 0.8736], ["C", "2i", 0.1819, 0.6289, 0.0286], ["C", "2i", 0.1718, 0.2331, 0.4479], ["C", "2i", 0.2113, 0.0972, 0.5583], ["C", "2i", 0.2799, 0.6973, 0.1083], ["C", "2i", 0.3021, 0.6418, 0.8818], ["C", "2i", 0.3156, 0.8606, 0.0197], ["C", "2i", 0.3102, 0.8084, 0.7922], ["C", "2i", 0.4178, 0.8799, 0.8656], ["H", "2i", 0.0514, 0.594, 0.6471], ["H", "2i", 0.1228, 0.1999, 0.8332], ["H", "2i", 0.1223, 0.4236, 0.0655], ["H", "2i", 0.1595, 0.3913, 0.7873], ["H", "2i", 0.1907, 0.6877, 0.2132], ["H", "2i", 0.1759, 0.9336, 0.0166], ["H", "2i", 0.2525, 0.9597, 0.2684], ["H", "2i", 0.2354, 0.5867, 0.8284], ["H", "2i", 0.3042, 0.2458, 0.9049], ["H", "2i", 0.2898, 0.2889, 0.369], ["H", "2i", 0.3627, 0.0485, 0.5646], ["H", "2i", 0.3893, 0.82, 0.6839], ["H", "2i", 0.4041, 0.8993, 0.0738], ["H", "2i", 0.4192, 0.6271, 0.131], ["H", "2i", 0.4249, 0.9998, 0.8026], ["H", "2i", 0.4504, 0.5856, 0.8965], ["H", "2i", 0.4305, 0.175, 0.1332], ["O", "2i", 0.1627, 0.4784, 0.1186], ["O", "2i", 0.4076, 0.6003, 0.5784], ["O", "2i", 0.4958, 0.7461, 0.3583], ["N", "2i", 0.0191, 0.2933, 0.9998], ["N", "2i", 0.0423, 0.1632, 0.1166], ["N", "2i", 0.3716, 0.7007, 0.4652]], "relaxed_in": "r²SCAN+rVV10", "starting_structure": "a measured one from the Crystallography Open Database"}, "ground_state": {"method": "r²SCAN+rVV10", "program": "dft", "energy_above_hull_meV_per_atom": 279, "magnetic_order": "none"}, "notes_on_the_results": {"notes": ["Without the coupling, neither edge is a threefold level that lies clear of the other bands, so no split-off energy is given.", "The remaining notes are on the crystal's structure and ground state.", "Its volume ends 8% smaller than in the measured structure from which it began. The calculation leaves out thermal and zero-point expansion.", "In our tests on crystals of molecules, so narrow a gap in r²SCAN+rVV10 was typically 25 to 40% narrower than HSE06's, which may itself be too narrow."]}, "run_times": {"this_property": ["r²SCAN single point, 2 runs (74 atoms): 13 s (72 k-points) and 19 s (18 k-points) on 16 vCPUs.", "r²SCAN single point with band energies, 2 runs (74 atoms, 18 k-points): 19 s (bands at 30 k-points) and 43 s (bands at 77 k-points) on 16 vCPUs (Intel Xeon).", "r²SCAN+SOC single point with band energies (74 atoms, 18 k-points, with a search for the band edges over many further k-points): 24 s on 16 vCPUs (Intel Xeon).", "Together these used 31 vCPU-minutes."]}}